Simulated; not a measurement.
{"formula": "Sr2FeTiO6", "space_group": "Fm-3m", "property": "electric field gradients and quadrupole couplings", "method": {"name": "r²SCAN+U (U = 2.5 eV on Fe and 1.4 eV on Ti)", "program": "dft", "known_error": "In our tests on 74 crystals, none a known magnet or with a U, 83 quadrupole couplings lay typically 10% from the measured ones, but small ones can be far off, and in four salts with nearly degenerate d orbitals Fe's Mössbauer splittings were mostly 1.6 to 3 times too large."}, "notes": ["The gradients are for atoms at rest. Vzz is the tensor's principal value of largest size. A coupling is the size of eQVzz/h, for the isotope's tabulated quadrupole moment Q (Stone, IAEA, INDC(NDS)-0833, 2021).", "The gradients are those of the magnetic state, whose order, uneven filling of the orbitals or slight distortion can give a site a gradient or an asymmetry that the structure's symmetry forbids. Where it makes a site's atoms differ, the largest is given. An NQR line leaves out the hyperfine field of that order, which would split it.", "The remaining notes are on the crystal's structure and ground state.", "r²SCAN+U can choose the wrong magnetic order, or give one to a crystal that really has none."], "caution": "Some of these results are doubtful; see the notes after them.", "values": {"sites": {"Sr": {"Vzz_1e21_V_per_m2": 0.0}, "Fe": {"Vzz_1e21_V_per_m2": null}, "Ti": {"Vzz_1e21_V_per_m2": null}, "O": {"Vzz_1e21_V_per_m2": 7.55, "asymmetry": 0.01, "Vzz_axis": "along ⟨100⟩ (along its bonds to Fe and Ti)", "isotope": "17O", "quadrupole_coupling_size_MHz": 4.67, "highest_NQR_line_MHz": 1.4}}}, "structure": {"cell": {"a": 7.771}, "sites": [["Sr", "8c", 0.25, 0.25, 0.25], ["Fe", "4a", 0, 0, 0], ["Ti", "4b", 0.5, 0.5, 0.5], ["O", "24e", 0.2495, 0, 0]], "relaxed_in": "r²SCAN+U (U = 2.5 eV on Fe and 1.4 eV on Ti)", "starting_structure": "a calculated one from the Materials Project"}, "ground_state": {"method": "r²SCAN+U", "program": "dft", "energy_above_hull_meV_per_atom": 36, "magnetic_order": "antiferromagnetic"}, "notes_on_the_results": {"notes": ["In 10²¹ V/m², Vzz comes out as −0.15 (asymmetry 0.00) at Fe and −0.06 (asymmetry 0.00) at Ti. That isn't given as a value, since it changes much with the k-points.", "Among the atoms of O, Vzz lies along 3 different directions.", "By Löwdin's projections, O's p orbital along the axis of Vzz holds 1.54 electrons, and the two across it 1.72 each on average. These counts move charge from anions to cations, so they compare only between sites with like neighbours, and to about 0.03 electron. In our tests an imbalance of under 0.2 electron followed the gradient poorly.", "The remaining notes are on the crystal's structure and ground state.", "Another structure of this formula, one from the Materials Project in space group P4/mmm, lies 26 meV per atom below the crystal.", "The Fe ions lie on a symmetry axis and, by a rough count from the net moment, may have their d level partly filled, and no run started from a Jahn–Teller distortion that alternates from ion to ion. So r²SCAN+U could have missed a gap that needs such a distortion, or an order of the orbitals or charges.", "The electrons with a U may settle in several states, and this is the lowest that a search found in this cell.", "The crystal comes out as a metal with its U, which suits insulators: a U favours moments, and an order of charges or orbitals that would open a gap can be missed."]}, "run_times": {"this_property": ["r²SCAN+U single point with electric field gradients, 2 runs (20 atoms, spin-polarised): 27 s (392 k-points) and 73 s (768 k-points) on 16 vCPUs.", "r²SCAN+U single point (20 atoms, 512 k-points, spin-polarised): 53 s on 16 vCPUs (Intel Xeon).", "Together these used 41 vCPU-minutes."]}}